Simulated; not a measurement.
{"formula": "Ge(PO4)(OH)", "space_group": "P2_1/c", "property": "spin–orbit splittings at the band edges", "method": {"name": "r²SCAN with spin–orbit coupling", "program": "dft", "known_error": "In our tests on 11 semiconductors with no atom heavier than tellurium, r²SCAN's split-off energies were typically 5% under the measured ones (in Carrier and Wei, arXiv:cond-mat/0403409), while its gaps are usually too narrow, and its spin splittings have had only one test against measurement (Sakano et al., arXiv:1205.3005)."}, "notes": ["The bands, and so the gap, were made self-consistent with spin–orbit coupling, with no atom moved.", "The crystal has an inversion, which with time reversal keeps every level twofold, so no band's spins are split.", "Coordinates of k are in the reciprocal axes of the conventional cell.", "The remaining notes are on the crystal's structure and ground state.", "The gap in r²SCAN is typically 20 to 30% too narrow, by our tests."], "structure": {"cell": {"a": 7.079, "b": 6.987, "c": 7.172, "beta": 120.24}, "sites": [["Ge", "4e", 0.2468, 0.2481, 0.2474], ["H", "4e", 0.2052, 0.0203, 0.9747], ["P", "4e", 0.2519, 0.6268, 0.0025], ["O", "4e", 0.0602, 0.731, 0.403], ["O", "4e", 0.2368, 0.5009, 0.1693], ["O", "4e", 0.2429, 0.1563, 0.9948], ["O", "4e", 0.2535, 0.5041, 0.8262], ["O", "4e", 0.4507, 0.7413, 0.6071]], "relaxed_in": "r²SCAN", "starting_structure": "a guess, made by putting other elements into another crystal's structure, and relaxing or resizing it with learned potentials"}, "values": {"r²SCAN_gap_without_the_coupling_eV": 4.4, "r²SCAN_gap_with_the_coupling_eV": 4.4, "valence_top_at": "zone-boundary point k = (0.5, 0.5, 0)", "conduction_bottom_at": "Γ", "valence_spin_splitting_meV": 0, "valence_spin_splitting_coefficient_α_eV_Å": 0, "conduction_spin_splitting_meV": 0, "conduction_spin_splitting_coefficient_α_eV_Å": 0}, "ground_state": {"method": "r²SCAN", "program": "dft", "energy_above_hull_meV_per_atom": 0, "magnetic_order": "none"}, "notes_on_the_results": {"notes": ["Without the coupling, neither edge is a threefold level that lies clear of the other bands, so no split-off energy is given."]}, "run_times": {"this_property": ["r²SCAN+SOC single point with band energies (32 atoms, 32 k-points, with a search for the band edges over many further k-points): 36 s on 16 vCPUs (Intel Xeon)."]}}